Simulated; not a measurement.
{"formula": "Li4Pa3PuS8", "space_group": "R-3m", "property": "orbital make-up of the electronic states", "method": {"name": "r²SCAN, with Löwdin's projections of the states", "program": "our DFT code", "known_error": "In our tests on 61 crystals, our DFT code and VASP agreed within 0.05 eV on a centre and 1 point on a share nine times in ten, but another choice of orbitals often changes a share by 10 to 60% of itself, and typically moves a centre by 0.1 eV, or by 0.3 for an early metal's d and 0.7 for a metal's p."}, "notes": ["Our DFT code projects the states on free atoms' orbitals, made orthogonal by Löwdin's method, and our own script averages over energy, so counts and shares are approximate.", "A shell's centre is the mean energy of the middle 80% of its filled states, over all its element's atoms, and its marks are the means around their 10% and 90% points. Its count includes its share of the bonds, so a formally empty shell has one too.", "In reality the 5f states of Pa and Pu are much changed by spin–orbit coupling and by correlation, which are left out, so their figures are only a rough guide.", "The shares of the highest filled and the lowest empty state are means over any states that are degenerate with them. Those within 0.3 eV can differ, since a flatter band nearby can outweigh that state.", "The rest of the states lies in shells that aren't named, such as most elements' outer s, or in no orbital, as between the atoms. Most metals' empty p shells aren't projected on, so their neighbours' counts and shares take in part of that weight.", "The d shells of Pa and Pu are wide enough to take in part of the neighbours' states, so their weight in the filled states can be too high.", "The remaining notes are on the crystal's structure and ground state.", "Few compounds of Pa have been made, so a missing competing phase is likelier than usual.", "A partly filled 5f shell has several states in r²SCAN, and a calculation can end in one that is up to 0.1 eV per atom above the lowest, with another gap and another ranking of the magnetic orders.", "The ground state's moments on protactinium and plutonium are the spins alone, without the orbital moments that spin–orbit coupling brings. The real moments on protactinium and plutonium, and their order, may be quite different, or they may vanish.", "r²SCAN puts the filled 5f levels of protactinium and plutonium too high and the empty ones too low, so the real gap may be much wider than r²SCAN's.", "r²SCAN can choose the wrong magnetic order, or give one to a crystal that really has none."], "values": {"filled_shells": {"Pa 6d": {"electrons_per_atom": 2.6, "centre_eV": null, "lower_mark_eV": null, "upper_mark_eV": -0.5}, "Pa 5f": {"electrons_per_atom": 1.8, "centre_eV": -1.41, "lower_mark_eV": -4.1, "upper_mark_eV": -0.2}, "Pu 6d": {"electrons_per_atom": 2.1, "centre_eV": null, "lower_mark_eV": null, "upper_mark_eV": -1.1}, "Pu 5f": {"electrons_per_atom": 5.5, "centre_eV": -0.92, "lower_mark_eV": -2.2, "upper_mark_eV": -0.3}, "S 3p": {"electrons_per_atom": 4.6, "centre_eV": -4.11, "lower_mark_eV": -5.4, "upper_mark_eV": -3.1}}, "shares_within_0.3_eV_of_the_valence_band_top_percent": {"Pa 5f": 40, "Pu 5f": 33, "Pa 6d": 15, "S 3p": 6, "Pu 6d": 2, "the rest": 3}, "shares_within_0.3_eV_of_the_conduction_band_bottom_percent": {"Pa 5f": 64, "Pu 5f": 13, "Pa 6d": 12, "Pu 6d": 4, "S 3p": 4, "the rest": 2}, "shares_of_the_highest_filled_state_percent": {"Pu 5f": 39, "Pa 5f": 27, "Pa 6d": 20, "S 3p": 10, "Pu 6d": 1, "the rest": 3}, "shares_of_the_lowest_empty_state_percent": {"Pa 5f": 80, "Pa 6d": 11, "S 3p": 4, "Pu 6d": 2, "the rest": 3}}, "structure": {"cell": {"a": 7.753, "c": 19.128}, "sites": [["Li", "3a", 0, 0, 0], ["Li", "9e", 0.5, 0, 0], ["Pa", "9d", 0.5, 0, 0.5], ["Pu", "3b", 0, 0, 0.5], ["S", "6c", 0, 0, 0.2542], ["S", "18h", 0.164, 0.836, 0.0801]], "relaxed_in": "r²SCAN", "starting_structure": "a calculated one from the Alexandria database"}, "ground_state": {"method": "r²SCAN", "program": "our DFT code", "energy_above_hull_meV_per_atom": 52, "magnetic_order": "antiferromagnetic"}, "notes_on_the_results": {"notes": ["Part of Pa 6d lies far down, among the s bands, which pull its lower mark down to −13.4 eV, and can pull its centre too, which comes out at −4.94 eV, so neither is given as a value.", "Part of Pu 6d lies far down, among the s bands, which pull its lower mark down to −13.7 eV, and can pull its centre too, which comes out at −5.43 eV, so neither is given as a value.", "Energies are from the valence-band top, and states are counted down to −12 eV, or −17 for Pa 6d, Pu 6d and S 3p. A shell may have gaps between its marks, so its centre is a mean and needn't be a level. Weight in a distant band can pull a mark far out, and the centre too."]}, "run_times": {"this_property": ["Our DFT code, r²SCAN single point with density of states (32 atoms, 6×6×6 k-mesh, 9×9×9 k-mesh for the density of states, spin-polarised): 13 min on 16 vCPUs (Intel Xeon)."]}}